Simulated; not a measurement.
{"formula": "Sc3Ir", "space_group": "Pnma", "property": "Mössbauer parameters", "of": {"nucleus": "193Ir"}, "method": {"name": "r²SCAN", "program": "dft", "known_error": "These runs use's own PAW data, which differ from the ground state's."}, "notes": ["Spin–orbit coupling is left out, which can move the gradients at and beside Ir. In our tests it moved some heavy elements' by next to nothing, and Bi's in Bi₂Se₃ by over half.", "Where the asymmetry is near 1, the signs and Vzz's axis say little."], "caution": "The crystal's structure or ground state is in some doubt; see the notes after the results.", "structure": {"cell": {"a": 6.754, "b": 8.358, "c": 6.063}, "sites": [["Sc", "4c", 0.0324, 0.25, 0.1023], ["Sc", "8d", 0.1778, 0.0558, 0.6808], ["Ir", "4c", 0.3965, 0.25, 0.9748]], "relaxed_in": "r²SCAN", "starting_structure": "a calculated one, made by putting other elements into a structure from the Materials Project or the Crystallography Open Database and relaxing it with the learned potential PET-OMat"}, "values": {"sites": {"Ir": {"isomer_shift_mm_per_s": 2.88, "quadrupole_splitting_mm_per_s": 3.89, "Vzz_1e21_V_per_m2": 21.9, "asymmetry": 0.99}}}, "ground_state": {"method": "r²SCAN", "program": "dft", "energy_above_hull_meV_per_atom": 36, "magnetic_order": null}, "notes_on_the_results": {"notes": ["The parameters are for atoms at rest. Velocities are for the γ ray of 73 keV. The splitting has the sign of eQVzz, for the ground level's tabulated quadrupole moment Q of +751 mb (Stone, IAEA, INDC(NDS)-0833, 2021).", "At Ir the asymmetry is so near 1 that the quadrupole splitting and Vzz have no sign.", "By Löwdin's projections in the DFT code, Ir's d orbitals hold 8.18 electrons, and dxy + dx²−y² − (dxz + dyz)/2 − dz² is 0.00, with z along the axis of Vzz. These counts move charge from anions to cations, so they compare only between sites with like neighbours, and to about 0.03 electron. A positive imbalance makes Vzz more positive, but uneven p orbitals, which aren't counted, often outweigh it.", "The isomer shift is against Ir metal, from the density at the nucleus by a straight line that is fitted to the measured shifts of 7 sites. So few sites make the known error itself unsure, and five of them are complex ions, which we calculated in salts of our own choice.", "The remaining notes are on the crystal's structure and ground state.", "Learned potentials relaxed some other structures of this formula and put them higher, and DFT didn't calculate them, so one may still be lower."]}, "run_times": {"this_property": ["r²SCAN single point with electric field gradients (16 atoms, 560 k-points): 2.1 min on 4 vCPUs (Intel Xeon).", "r²SCAN single point with electric field gradients on a coarser k-mesh as a check (16 atoms, 240 k-points): 50 s on 4 vCPUs (Intel Xeon).", "r²SCAN single point (16 atoms, 240 k-points): 34 s on 16 vCPUs (Intel Xeon).", "Together these used 21 vCPU-minutes."]}}